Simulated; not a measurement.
{"fragment": "SiH2Cl2", "formula": "SiH2Cl2", "face": "C54-TiSi₂(131)", "about": "Part of a network of reactions for the thermal atomic layer deposition of TiSi2 on itself. The slab was cut from the crystal at rev-vdW-DF2's lattice (a = 4.805, b = 8.267, c = 8.541 Å), and is 7.5 Å thick, with its lowest 50% of atoms held and Si and Ti outermost. In rev-vdW-DF2 its surface energy is 10% above that of the lowest face that was tried, (111), at chemical potentials midway between those of the film's equilibria with its two neighbouring solids. In rev-vdW-DF2's tests of this slab with Cl, CO and an adatom, a finer k-mesh than the energies' moved an energy of adsorption by up to 0.01 eV (0.8%), a wider cell (where the site was the same) by 0.008 eV (0.5%), and more held layers by 0.01 eV (0.7%), where the percentages are of those energies' mean size. By rev-vdW-DF2's static energies this ending would take up more Si even at the film's Si-poor limit, so a lone fragment here binds to a face that would probably be partly covered. The film is taken to be this form of the crystal, though it may grow in another, or be amorphous.", "method": "Plane-wave PAW DFT. rev-vdW-DF2 made the structures and vibrations, from starts that learned potentials proposed, and r²SCAN+rVV10, optB88-vdW and RPBE are single points on those structures. optB88-vdW is close kin to rev-vdW-DF2, so their agreement shows little, and RPBE has no dispersion, so it binds large fragments too weakly. A star marks what is adsorbed. Each fragment is alone in its cell on a clean face, where a film that grows is crowded and rough. Energies are electronic, with no zero-point energy unless they say so. The slab is Ti24Si48, with its lowest 36 atoms held, in a cell of 1.11 nm² by 25 Å, with a dipole correction. Its k-mesh is 2×2 shifted for structures and 3×3 shifted for energies, which are extrapolated from a Gaussian smearing of 0.2 eV. Each energy had a search for lower electronic states. rev-vdW-DF2's also tested for a magnet, and the other methods have spin only where it found one. Free molecules and solids were relaxed in rev-vdW-DF2 too, in cells and meshes of their own, and each method has one cutoff for them and the slab. Atoms count as bonded within 1.22 times the sum of their covalent radii plus 0.1 Å, and hollows of different stacking aren't told apart. Wavenumbers are with the slab held still, so by the reduced mass the stretch of a bond to one of its atoms is too low, by up to about half where that atom is much the lighter.", "search": "The learned potential PET-MAD relaxed 112 starts, which were made by bringing the free molecule down onto the face, and as that could put its centre on the slab, 48 more that were docked. It then tried 64 changes to the lowest. Another learned potential relaxed 144 more starts. DFT relaxed 5 of the proposed structures.", "known_errors": ["Against 9 binding energies of H, O and small molecules on Ru, Rh and Ir, derived from measurements, the mean absolute error was 0.33 eV (29% of the mean size) in rev-vdW-DF2, 0.49 (43%) in r²SCAN+rVV10, 0.33 (29%) in optB88-vdW and 0.29 (25%) in RPBE. In rev-vdW-DF2, all of them were too strong. RPBE's error is mostly that of NH₃ and two alkanes, which it binds too weakly or not at all. In rev-vdW-DF2, 7 differences between them of over 0.2 eV (0.61 on average) were 25% off, and 100% had the right sign. So rev-vdW-DF2 missed our pass mark (0.2 eV and 25%, with differences under 50% off and 85% right in sign). Trends between faces are barely tested. No measured case had a halogen, a precursor or a large ligand, or was on Mo or a compound.", "A random 75 early fragments were searched again, about three times as hard and from another seed. In rev-vdW-DF2 that found a state over 0.1 eV lower (3% of a mean formation energy) in 6 of them, by at most 0.8 eV. The larger ones among them had had about 50 to 65 starts on PET-MAD, where later ones have 112."], "first_starts_that_became_something_else_on_PET-MAD": {"SiHCl2* + H*": 14, "SiH2Cl* + Cl*": 4, "SiHCl* + Cl* + H*": 4}, "adsorption_energy_eV": {"reaction": "SiH2Cl2(g) → SiH2Cl2*", "rev-vdW-DF2": -1.65, "r²SCAN+rVV10": -1.66, "optB88-vdW": -1.58, "RPBE": -0.65, "range": "1.01 eV, 73% of their mean size (0.08 eV without RPBE)", "signs": "agree"}, "formation_energy_eV": {"reaction": "2 HCl(g) + SiH4(g) → SiH2Cl2* + 2 H2(g)", "rev-vdW-DF2": -3.24, "r²SCAN+rVV10": -3.33, "optB88-vdW": -3.23, "RPBE": -2.08, "range": "1.25 eV, 42% of their mean size (0.10 eV without RPBE)", "signs": "agree"}, "desorption": {"about": "Whole, by detailed balance with an ideal gas, assuming that every collision sticks with no barrier, on 15 sites a nm². It may react sooner. The adsorbate's atoms vibrate harmonically on a rigid slab, with imaginary modes and those under 50 cm⁻¹ raised to that, which understates the entropy of what is loosely bound.", "°C": [200, 300, 400], "rev-vdW-DF2_zero_point_change_on_adsorbing_eV": -0.05, "free_energy_of_adsorption_at_10_Pa_eV": {"rev-vdW-DF2": [-0.45, -0.2, 0.05], "r²SCAN+rVV10": [-0.46, -0.21, 0.03], "optB88-vdW": [-0.38, -0.14, 0.11], "RPBE": [0.55, 0.8, 1.04]}, "log10_rate_constant_per_s": {"rev-vdW-DF2": [-0.8, 2.1, 4.2], "r²SCAN+rVV10": [-1.0, 2.0, 4.1], "optB88-vdW": [-0.2, 2.7, 4.7], "RPBE": [9.7, 10.9, 11.6], "range": [10.7, 8.9, 7.5], "range_without_RPBE": [0.8, 0.7, 0.6]}}, "in_rev-vdW-DF2": {"bonded": "Si to 2 Ti; H to 1 Ti; Cl to 1 Ti", "bonds_to_the_slab_Å": {"Si2–Ti(s)": [2.51, 2.97], "H3–Ti(s)": [1.84], "Cl5–Ti(s)": [2.33]}, "own_bonds_Å": {"Cl1–Si2": 2.1, "Si2–H3": 1.74, "Si2–H4": 1.5, "Si2–Cl5": 2.49}, "bader_charge_e": -0.87, "bader_charges_e": {"Cl1": -0.74, "Si2": 1.63, "H3": -0.5, "H4": -0.63, "Cl5": -0.62}, "work_function_eV": {"clean": 4.38, "with_it": 4.91}, "d_band_centre_of_the_bonded_atoms_when_clean_eV": 1.09, "largest_move_of_a_slab_atom_Å": 0.23, "wavenumbers_cm-1": "39 47 67 127 148 179 249 297 476 505 705 737 843 1390 2104", "poses_and_their_eV_above_it_on_the_structures_mesh": [["Si to 2 Ti; H to 1 Ti; Cl to 1 Ti", 0.0], ["Cl to 1 Ti; Si to 1 Si and 2 Ti; H to 1 Ti (×2)", 0.11]], "structure_Å": "Cl1 0.00 0.00 3.23; Si2 -1.59 0.02 1.85; H3 -1.05 -1.44 1.08; H4 -2.75 -0.42 2.69; Cl5 -2.17 2.38 2.39; Ti(s) -1.28 -0.62 -0.55; Ti(s) -2.17 2.31 0.06"}, "doubts": ["Some of these results are doubtful; see the notes after them."], "notes_on_the_results": {"doubts": ["In DFT 2 of its 5 starts didn't stay whole, and the lowest of those became SiHCl* + Cl* + H*, so this minimum may be a high and short-lived one, whose energy is no guide to how strongly the face binds it."]}, "run_times": ["a search for a fragment's poses with the learned potential PET-MAD (77 atoms): 678 s on 16 vCPUs (AMD EPYC).", "relaxations with a learned potential, and not DFT (77 atoms): 13 s on one shared H100.", "rev-vdW-DF2 relaxation of a slab, 6 runs (72 to 77 atoms): 31 to 280 s each on 16 vCPUs (AMD EPYC, Intel Xeon).", "rev-vdW-DF2 single point on a slab, with a search for lower electronic states, 3 runs (72 to 77 atoms): 14 to 391 s each on 16 vCPUs (AMD EPYC, Intel Xeon).", "r²SCAN+rVV10 single point on a slab, with a search for lower electronic states, 2 runs (72 to 77 atoms): 88 to 104 s each on 16 vCPUs (AMD EPYC, Intel Xeon).", "optB88-vdW single point on a slab, with a search for lower electronic states, 2 runs (72 to 77 atoms): 31 to 97 s each on 16 vCPUs (AMD EPYC, Intel Xeon).", "RPBE single point on a slab, with a search for lower electronic states, 2 runs (72 to 77 atoms): 40 to 137 s each on 16 vCPUs (Intel Xeon).", "rev-vdW-DF2 force constants of an adsorbate by finite differences in the DFT code (77 atoms): 323 s on 16 vCPUs (AMD EPYC)."]}